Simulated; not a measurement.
{"formula": "FeSO4·H2O", "space_group": "C2/c", "property": "relaxed structure and ground state", "method": {"name": "BLYP", "program": "dft", "in_general": "The crystal is relaxed with density functional theory in a plane-wave PAW code, using BLYP, a GGA functional, with spin. DFT starts from a learned potential's guess (PET-MAD or PET-OMat) where that lies near the starting structure, and from the starting structure too where the guess goes far. A few collinear magnetic orders are tried wherever a moment survives, and the relaxation keeps the starting symmetry unless such an order lowers it. All this is at 0 K, for perfectly ordered crystals, without zero-point energy, spin–orbit coupling, a Hubbard U or long-range dispersion forces."}, "structure": {"cell": {"a": 7.076, "b": 7.899, "c": 7.873, "beta": 114.74}, "sites": [["Fe", "4c", 0.25, 0.25, 0], ["H", "8f", 0.0867, 0.0352, 0.7094], ["S", "4e", 0, 0.4183, 0.25], ["O", "4e", 0, 0.8914, 0.25], ["O", "8f", 0.0236, 0.3113, 0.1047], ["O", "8f", 0.191, 0.469, 0.8393]], "relaxed_in": "BLYP", "starting_structure": "a measured one from the Crystallography Open Database", "before_relaxation": {"space_group": "C2/c", "cell": {"a": 7.116, "b": 7.518, "c": 7.599, "beta": 116.31}, "sites": [["Fe", "4c", 0.25, 0.25, 0], ["H", "8f", 0.0475, 0.0166, 0.6871], ["S", "4e", 0, 0.3962, 0.25], ["O", "4e", 0, 0.8989, 0.25], ["O", "8f", 0.0289, 0.2839, 0.1058], ["O", "8f", 0.1868, 0.4918, 0.8499]]}}, "values": {"volume_Å3_per_atom": 11.1, "density_g_per_cm3": 2.82, "formation_energy_eV_per_atom": -1.122, "band_gap_eV": 0.49, "least_direct_gap_eV": 0.49, "magnetic_order": "antiferromagnetic", "net_spin_moment_μB_per_formula_unit": 0.0, "largest_atomic_spin_moment_μB": 3.35}, "measured": ["Measured at 298 K: a = 7.116 Å, b = 7.518 Å, c = 7.599 Å and β = 116.31° (Kaduk, Acta Crystallographica B, 2002; COD 2103101). The relaxed volume is 9.7% larger. In the measured cell, the relaxed fractional coordinates put every atom but H within 0.21 Å of its measured place, and every H within 0.29 Å. A measured place of H is often rough, above all where it was found with X-rays, which hardly see H and put it too near the atom that it is bonded to."], "notes_on_the_results": {"notes": ["Relaxed FeSO₄·H₂O: space group C2/c, 18 atoms in the primitive cell, 11.10 Å³ per atom, 2.82 g/cm³", "Neighbours: Fe has 6 O (2 at 2.08, 2 at 2.14 and 2 at 2.31 Å) [FeO₆ octahedron, uneven bonds, angles 87 to 93°]. H has 1 O at 0.99 Å, and faces 1 O at 1.84 Å (O–H···O 159°). S has 4 O (2 at 1.49 and 2 at 1.52 Å). O1 has 2 H at 0.99 Å (108° apart) and 2 Fe at 2.31 Å (Fe–O–Fe 122°). O2 has 1 S at 1.49 Å and 1 Fe at 2.14 Å (S–O–Fe 140°). O3 has 1 S at 1.52 Å and 1 Fe at 2.08 Å (S–O–Fe 133°).", "DFT ends in this structure both from the starting structure and from a learned potential's guess.", "Formation energy: −1.122 eV per atom, from ferromagnetic bcc Fe (space group Im-3m), H₂ molecules, orthorhombic S₈ (space group Fddd) and O₂ molecules.", "Magnetism: antiferromagnetic, with no net moment. Spins are opposed in all of the Fe–Fe pairs at 4.04 Å and in all at 5.30 Å. The spins form alternating (100) layers, 3.2 Å apart. The moments within atomic spheres, whose radii are about 0.4 of each atom's shortest bond and so grow with it, are Fe ±3.35, O3 ±0.03 μB.", "This is the lowest state found from ten collinear starts. On the structure relaxed from parallel spins, rougher runs with fewer k-points give the states these energies in meV per Fe, by the share of Fe–Fe pairs that are opposed: this order (all at 4.04 Å and all at 5.30 Å), −21; all at 4.04 Å and half at 5.30 Å, −13.9; half at 4.04 Å and all at 5.30 Å, −12.4; half at 4.04 Å and half at 5.30 Å, −12.4; parallel, 0. With the full k-points, and relaxed only where that promised a gain, this state lies 21 meV per Fe below parallel spins. Relaxing this order promised next to no gain, so its structure is the one to which the parallel start relaxed. The list leaves out further states, from −10.6 up.", "Band gap (BLYP): 0.49 eV, direct. That is in the zone of the magnetic cell, which is twice as large as the crystal's primitive cell and folds its bands."]}, "run_times": {"this_calculation": ["BLYP single point, 8 runs (18 atoms): from 7 s (75 k-points, light settings) to 19 s (63 k-points, spin-polarised) on 4 vCPUs (AMD EPYC), summing to 1.7 min.", "BLYP single point, 12 runs (spin-polarised): from 6 s (36 atoms, 32 k-points, light settings) to 41 s (36 atoms, 96 k-points) on 16 vCPUs, summing to 2.6 min.", "BLYP relaxation, 2 runs (18 atoms, spin-polarised, 9 steps): 13 s (96 k-points) and 30 s (63 k-points) on 16 vCPUs.", "BLYP single point with band energies, 2 runs (36 atoms, 96 k-points, spin-polarised): 25 s (bands at 54 k-points) and 47 s (bands at 122 k-points) on 16 vCPUs (AMD EPYC).", "Together these used 79 vCPU-minutes."]}}